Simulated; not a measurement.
{"formula": "ScVO4", "space_group": "I4_1/a", "property": "surface energy and band edges", "of": {"face": "(1 1 2)", "termination": "O, with 2 O at 0.94 Å beneath it as cut"}, "method": {"name": "r²SCAN on a slab, with HSE06 for the band edges that are marked so", "program": "dft", "known_error": "In our tests on ten faces, ionisation energies were on average 0.4 eV off in HSE06 and 0.8 in r²SCAN, and up to 1.1 and 1.7 too low (MgO), and seven faces' affinities 0.3 and 0.4 eV off on average, and up to 0.9 and 1.2; the surface energy is untested."}, "notes": ["The band edges are the crystal's own, and leave out the face's states in the gap.", "The cut isn't flat, but goes round some atoms.", "The cut breaks 18.4 Sc–O (2.19 to 2.27 Å) bonds per nm², for the two new faces together.", "The slab is bare and stoichiometric. A learned potential (PET-OMat) chose its cut and starting positions, from which r²SCAN relaxed it, with its middle held. A reconstruction may have been missed.", "The remaining notes are on the crystal's structure and ground state.", "In our tests on thirteen oxides of pentavalent V, the gap in r²SCAN was from 13% narrower than the measured one to 30% wider, and more often wider."], "values": {"surface_energy_J_per_m2": 0.91, "ionisation_energy_eV": 7.91, "electron_affinity_eV": 5.14, "ionisation_energy_hse06_eV": 8.64, "electron_affinity_hse06_eV": 4.66, "gap_at_face_eV": 2.52, "filled_surface_states_above_valence_top_eV": 0.25, "tensile_surface_stress_averaged_over_directions_N_per_m": 1.2, "outer_atoms_move_out_from_slab_middle_A": {"O": -0.07}}, "structure": {"origin_choice": 2, "cell": {"a": 4.851, "c": 10.622}, "sites": [["Sc", "4a", 0, 0.25, 0.125], ["V", "4b", 0, 0.25, 0.625], ["O", "16f", 0.1618, 0.0111, 0.2929]], "relaxed_in": "r²SCAN", "starting_structure": "a calculated one from the Open Quantum Materials Database", "slab": {"atoms": 72, "thickness_A": 17.3, "surface_cell": {"a": 6.32, "b": 6.86, "gamma": 90.0}}}, "ground_state": {"method": "r²SCAN", "program": "dft", "energy_above_hull_meV_per_atom": 24, "magnetic_order": "none"}, "notes_on_the_results": {"notes": ["The remaining notes are on the crystal's structure and ground state.", "The crystal lies 24 meV per atom above another structure of this formula, a measured one (COD 4501809) in space group I4_1/amd."]}, "run_times": {"this_property": ["The learned potential PET-OMat, first guess at the structure, which DFT may not use (12 atoms): 10 s on 4 vCPUs (AMD EPYC).", "The learned potential PET-OMat, screening and relaxations of candidate slabs, 3 runs (at most 128 atoms): from 1.8 min (1 face) to 8.9 min (12 faces) on 16 vCPUs, summing to 14 min.", "r²SCAN relaxation in a fixed cell, 8 runs (cell with vacuum): from 34 s (24 atoms, 16 k-points, 7 steps) to 3.5 min (72 atoms, 9 k-points, 7 steps) on 16 vCPUs, summing to 13 min.", "r²SCAN single point, 8 runs: from 5 s (12 atoms, 5×5×5 k-mesh) to 2.1 min (48 atoms, 4 k-points, cell with vacuum) on 4 vCPUs (Intel Xeon), summing to 4.4 min.", "r²SCAN single point, 7 runs (cell with vacuum): from 12 s (36 atoms, 25 k-points) to 63 s (60 atoms, 20 k-points) on 16 vCPUs, summing to 3.6 min.", "r²SCAN single point with band energies, 4 runs (cell with vacuum): from 27 s (36 atoms, 25 k-points, bands at 38 k-points) to 90 s (60 atoms, 20 k-points, bands at 29 k-points) on 16 vCPUs (AMD EPYC), summing to 4.7 min.", "r²SCAN single point with band energies (12 atoms, 75 k-points, bands at 1 k-point): 5 s on 4 vCPUs (Intel Xeon).", "HSE06 single point with band energies (12 atoms, 75 k-points, bands at 1 k-point): 14 s on 16 vCPUs (AMD EPYC).", "HSE06 single point, 4 runs (cell with vacuum): from 1.9 min (36 atoms, 6 k-points) to 5.9 min (48 atoms, 4 k-points) on 16 vCPUs, summing to 15 min.", "Together these used 14 vCPU-hours.", "These runs were for 4 cuts of its faces together."]}}